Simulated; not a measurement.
{"formula": "Mg2InNpO6", "space_group": "R3", "property": "magnetic ground state among collinear orders", "method": {"name": "r²SCAN", "program": "dft", "known_error": "On compounds of Ce, Yb and the actinides in our tests, it told rightly whether a magnet has a net moment or is an antiferromagnet in 29 of 41, and gave moments to 30 of 43 that have no magnetic order."}, "notes": ["The moments are spins alone, and a site's is that within a sphere whose radius is about 0.4 of its atom's shortest bond.", "A label such as O1 counts that element's sites, in the structure's order.", "The values with spin–orbit coupling rest on a further run, with no atom moved and the spins started along c. All the others leave it out. A small change in an actinide's spin doesn't show that the coupling matters little.", "A partly filled 5f shell has several states in r²SCAN, and a calculation can end in one that is up to 0.1 eV per atom above the lowest, with another gap and another ranking of the magnetic orders.", "The moments on neptunium are the spins alone, without the orbital moment, which opposes the spin and is usually as large or larger. The real moments on neptunium, and their order, may be quite different, or they may vanish.", "r²SCAN puts the filled 5f levels of neptunium too high and the empty ones too low, so the real gap may be much wider than r²SCAN's, as it was by 1.5 to 2 eV in our tests of three dioxides.", "With spin–orbit coupling a gap in r²SCAN is usually too narrow, so it needn't be nearer the real one than the gap without."], "caution": "Some of these results are doubtful; see the notes after them.", "values": {"magnetic_order": "ferromagnetic", "kind_of_order_is_decided_in_this_method": true, "net_moment_μB_per_formula_unit": 2.0, "magnetisation_T": 0.19, "site_moments_μB": {"Np": 1.84, "O1": -0.03, "O2": -0.04}, "with_spin_orbit": {"sizes_of_spin_moments_μB": {"Np": 1.73}, "net_spin_moment_μB_per_formula_unit": 1.9}, "without_it_on_the_same_k_points": {"sizes_of_spin_moments_μB": {"Np": 1.84}, "net_spin_moment_μB_per_formula_unit": 2.0}, "list_of_orders": [{"order": "parallel spins", "energy_meV_per_magnetic_atom": 0}, {"order": "spins opposed in 2/3 of the Np–Np pairs at 5.38 Å and 1/3 at 5.74 Å", "energy_meV_per_magnetic_atom": 1.4}, {"order": "spins opposed in 1/3 of the Np–Np pairs at 5.38 Å and 2/3 at 5.74 Å", "energy_meV_per_magnetic_atom": 1.4}, {"order": "spins opposed in none of the Np–Np pairs at 5.38 Å and all at 5.74 Å", "energy_meV_per_magnetic_atom": 1.4}]}, "structure": {"cell": {"a": 5.377, "c": 14.502}, "sites": [["Mg", "3a", 0, 0, 0], ["Mg", "3a", 0, 0, 0.4949], ["In", "3a", 0, 0, 0.2072], ["Np", "3a", 0, 0, 0.7034], ["O", "9b", 0.0095, 0.3077, 0.103], ["O", "9b", 0.0116, 0.7068, 0.6042]], "relaxed_in": "r²SCAN", "starting_structure": "a calculated one from the Alexandria database"}, "ground_state": {"method": "r²SCAN", "program": "dft", "energy_above_hull_meV_per_atom": 67}, "notes_on_the_results": {"notes": ["By their coarse meshes of k-points, the list's energies can be several meV off.", "This is the lowest state found from six collinear starts. The list's distances and energies, per Np, are from rougher runs with fewer k-points, on the structure relaxed from parallel spins. With the full k-points, and relaxed only where that promised a gain, the best other state lies 1.4 meV per Np higher. The list leaves out further states, from +1.9 up.", "A run with spin–orbit coupling can settle in several states, so it was started both afresh and from the saved density of a run without the coupling. The start from the density gives the values with the coupling, since it ended 187 meV per Np atom below the fresh start, which had a gap of 0.07 eV. These starts can't rule out a still lower state. Each run that read the density was on the DFT code, and its time includes a repeat of the run that saved it."]}}